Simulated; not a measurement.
{"formula": "KPbBr3", "space_group": "Cmcm", "property": "band gap", "method": {"name": "HSE06, without phonons or spin–orbit coupling, but for the values that name the coupling", "program": "dft", "known_error": "In our tests on 56 compounds of Tl, Pb or Bi, HSE06 without spin–orbit coupling missed the measured gap by 0.5 eV on average, and was usually too wide."}, "notes": ["HSE06's band edges were sought on its k-mesh, at points where the ground state's bands lie at or near their edges, and where its own levels pointed to a narrower gap. So a place that symmetry doesn't fix is usually taken from those bands, and is only rough.", "The change that spin–orbit coupling makes to the gap is from HSE06 made self-consistent with it.", "If this is a halide perovskite, its gap with the coupling is far too narrow: in our tests by 0.5 eV with germanium, and in static cubic cells by 1.1 to 2.1 with tin and 1.5 with lead.", "Coordinates of k are in the reciprocal axes of the conventional cell."], "caution": "The crystal's structure or ground state is in some doubt; see the notes after the results.", "values": {"band_gap_eV": 3.6, "gap_type": "indirect", "valence_top_at": "near k = (0.25, 0, 0)", "conduction_bottom_at": "zone-boundary point k = (0, 1, 0)", "least_direct_gap_eV": 3.7, "least_direct_gap_at": "zone-boundary point k = (0, 1, 0)", "band_gap_with_spin_orbit_eV": 2.84, "least_direct_gap_with_spin_orbit_eV": 2.92}, "structure": {"cell": {"a": 4.353, "b": 14.136, "c": 11.014}, "sites": [["K", "4c", 0, 0.2489, 0.25], ["Pb", "4a", 0, 0, 0], ["Br", "4c", 0, 0.9188, 0.25], ["Br", "8f", 0, 0.3571, 0.5596]], "relaxed_in": "r²SCAN+rVV10", "starting_structure": "a calculated one, made by putting other elements into a structure from the Materials Project or the Crystallography Open Database and relaxing it with the learned potential PET-OMat"}, "ground_state": {"method": "r²SCAN+rVV10", "program": "dft", "energy_above_hull_meV_per_atom": 10, "band_gap_eV": 3.2, "band_gap_with_spin_orbit_eV": 2.43, "magnetic_order": "none"}, "notes_on_the_results": {"notes": ["The remaining notes are on the crystal's structure and ground state.", "Another structure of this formula, one built by analogy in space group Pnma, lies 7 meV per atom below the crystal."]}, "run_times": {"this_property": ["HSE06 single point with band energies, 2 runs (10 atoms): 8 s (12 k-points, bands at 1 k-point) and 17 s (24 k-points, bands at 4 k-points) on 16 vCPUs (AMD EPYC).", "HSE06+SOC single point with band energies (10 atoms, 12 k-points, bands at 1 k-point): 41 s on 16 vCPUs (AMD EPYC).", "Together these used 18 vCPU-minutes."]}}